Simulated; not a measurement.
{"material": "amorphous Hf₅₄Si₂₈Al₁₃Zr₅ oxide", "family": "amorphous high-κ oxides", "design": {"base": "Hf", "second": "Zr", "second_percent": 5, "third": "Al", "third_percent": 13, "fourth": "Si", "fourth_percent": 28, "nitrogen": 0}, "nominal_atomic_percent": {"Al": 4.43, "Hf": 18.4, "O": 65.93, "Si": 9.54, "Zr": 1.7}, "method": "One cell of this glass, which learned potentials quenched from the melt and DFT then relaxed. One cell's values scatter about the glass's. Springs kept the hot anions from pairing. So fast a quench leaves more disorder than a real glass has, and the composition may really crystallise or unmix. VASP then calculated the cells in r²SCAN+rVV10 at one k-point, without spin. A cell counts as relaxed if no force is over 0.15 eV/Å. A learned potential proposes how the ions follow a strain or a field, and directions in which it slides are pinned. That can leave one cell's modulus a fifth too high. The moduli are Voigt's averages, an upper bound. Neighbours are counted within 1.32 times the cation's usual distance to its three nearest anions, and their means are over the cations. The mean bond length averages each kind of bond's median. The formation energy is from the elements' crystals and molecules, whose runs had their own cutoff and k-meshes, with no correction. The electrons' responses are plain r²SCAN's. The spectrum is of independent electrons on a finer mesh, with the empty bands raised by HSE06's shift. Tauc's line is fitted where α is 30,000 to 200,000 per cm, and no gap is given where it ends well below the cells' lowest transitions. The index is at 633 nm, from ε∞ in a finite field, with that spectrum's dispersion.", "check_against_measurements": {"summary": "Against measurements on dense films and bulk glasses of oxides and oxynitrides, this method's mean error, and its root-mean-square error in a change, were: density 1% low and 5% (45 cases); Young's modulus 18% low and 21% (29 cases); index 1% high and 3% (34 cases); dielectric constant κ 3% low and 37% (76 cases); Tauc gap 13% low and 23% (31 cases, and 1 with no value). Over amorphous materials of all sorts, they were 1% high and 2% for 50 bond lengths, and 1% high and 13% for 53 coordination numbers. No formation energy or thermal conductivity was compared.", "properties": {"density": {"bar": "met", "least_change_taken_as_resolved": "12%"}, "Young's modulus": {"bar": "missed, with an error in a change of 21% (23% among films), against a bar of 11% and 64% for predicting no change", "least_change_taken_as_resolved": "26%"}, "refractive index": {"bar": "missed, with an error in a change of 4.1% among films, against a bar of 3.5% and 19% for predicting no change", "least_change_taken_as_resolved": "7%"}, "dielectric constant κ": {"bar": "missed, with an error in a change of 37% (45% among films), against a bar of 15% and 90% for predicting no change", "least_change_taken_as_resolved": "57%"}, "Tauc gap": {"bar": "missed, with an error in a change of 23%, against a bar of 9% and 39% for predicting no change", "least_change_taken_as_resolved": "26%"}, "mean bond length": {"bar": "missed, with an error in a change of 2.7% among films, against a bar of 2% and 22% for predicting no change", "least_change_taken_as_resolved": "4%"}, "mean coordination number": {"bar": "missed, with an error in a change of 13% (15% among films), against a bar of 10% and 69% for predicting no change", "least_change_taken_as_resolved": "17%"}}}, "atoms_in_the_cell": {"Al": 4, "Hf": 19, "O": 66, "Si": 10, "Zr": 1}, "density_g_per_cm3": 6.66, "youngs_modulus_gpa": 114.522, "mean_coordination": 5.294, "mean_bond_length_angstrom": 1.958, "formation_energy_ev_per_atom": -3.416, "static_dielectric_constant": 13.135, "refractive_index": 1.896, "tauc_gap_ev": 5.797, "bulk_modulus_gpa": 78.158, "shear_modulus_gpa": 45.598, "electronic_dielectric_constant": 3.51, "hse06_gap_between_levels_at_gamma_ev": 5.394, "failures": [], "structure_from_the_learned_potential": {"cubic_cell_side_angstrom": 10.715, "positions_angstrom": {"Al": [[7.105, 3.856, 8.059], [6.327, 9.225, 7.299], [2.511, 1.357, 0.502], [9.727, 4.493, 10.302]], "Hf": [[0.043, 8.943, 9.74], [2.368, 3.054, 3.481], [5.268, 1.492, 1.328], [4.504, 9.3, 1.425], [1.641, 5.474, 9.232], [1.052, 1.012, 5.89], [4.113, 3.103, 9.015], [9.506, 9.057, 6.13], [0.234, 1.8, 9.382], [8.893, 6.48, 8.286], [8.38, 5.223, 5.384], [7.337, 8.463, 0.173], [4.972, 5.777, 7.44], [2.154, 8.342, 5.276], [4.9, 0.171, 4.748], [7.598, 0.516, 9.669], [5.622, 3.195, 5.252], [8.175, 1.369, 6.683], [5.032, 5.738, 0.102]], "O": [[1.234, 1.063, 3.858], [9.233, 0.885, 8.496], [0.287, 2.465, 7.37], [2.346, 2.156, 9.657], [5.753, 4.784, 9.182], [9.504, 6.081, 3.529], [4.488, 7.097, 9.012], [2.326, 6.489, 4.553], [8.6, 4.467, 8.935], [6.173, 9.322, 4.402], [7.77, 9.964, 6.615], [3.254, 4.785, 8.087], [7.526, 7.075, 9.522], [9.345, 8.776, 4.095], [5.84, 2.674, 2.872], [0.581, 3.884, 9.796], [9.769, 0.598, 5.715], [0.464, 8.939, 1.083], [4.867, 2.958, 0.077], [0.708, 4.052, 2.914], [3.617, 4.621, 3.251], [7.793, 3.348, 6.309], [3.734, 0.111, 0.443], [4.022, 2.1, 4.726], [4.793, 0.046, 2.765], [4.764, 7.139, 3.919], [5.512, 7.639, 0.758], [0.878, 0.948, 0.948], [7.256, 1.717, 0.648], [6.654, 9.582, 8.973], [7.122, 2.059, 8.439], [4.983, 10.243, 6.802], [9.163, 6.949, 6.237], [2.649, 0.697, 7.01], [3.498, 9.562, 8.78], [0.916, 6.488, 2.021], [3.176, 2.166, 1.906], [9.212, 0.881, 2.275], [6.263, 10.2, 0.682], [3.157, 5.254, 10.645], [6.852, 4.515, 4.144], [4.651, 1.226, 8.685], [7.373, 7.027, 4.29], [1.194, 8.837, 3.407], [9.619, 5.085, 1.179], [5.347, 3.55, 7.22], [7.152, 5.542, 7.117], [5.875, 7.685, 6.423], [0.771, 9.514, 6.125], [6.488, 1.364, 5.439], [3.329, 9.72, 4.798], [9.526, 2.531, 0.088], [10.04, 4.227, 5.507], [9.709, 8.448, 8.112], [0.796, 5.163, 7.372], [3.118, 7.586, 6.961], [1.659, 3.11, 5.501], [10.371, 6.295, 9.655], [8.929, 9.748, 10.449], [8.285, 3.335, 2.388], [0.83, 10.588, 9.226], [8.25, 7.85, 1.846], [6.268, 5.006, 1.524], [2.943, 8.099, 1.571], [4.551, 5.188, 5.527], [1.825, 7.64, 9.285]], "Si": [[3.764, 5.857, 4.256], [1.421, 7.992, 2.029], [3.876, 0.123, 7.863], [6.801, 3.965, 2.596], [8.656, 2.116, 1.406], [10.572, 5.325, 2.414], [8.652, 7.529, 3.342], [0.563, 3.875, 6.466], [5.997, 7.8, 4.762], [3.218, 8.014, 8.521]], "Zr": [[0.206, 10.651, 2.488]]}}, "structure_relaxed_by_dft": {"cubic_cell_side_angstrom": 10.71, "positions_angstrom": {"Al": [[7.095, 3.854, 8.044], [6.33, 9.22, 7.292], [2.493, 1.346, 0.491], [9.719, 4.498, 10.284]], "Hf": [[0.043, 8.958, 9.738], [2.369, 3.033, 3.478], [5.248, 1.494, 1.33], [4.501, 9.293, 1.419], [1.638, 5.47, 9.229], [1.058, 1.014, 5.899], [4.122, 3.1, 9.019], [9.509, 9.072, 6.145], [0.224, 1.808, 9.376], [8.869, 6.48, 8.28], [8.371, 5.229, 5.38], [7.331, 8.465, 0.183], [4.955, 5.77, 7.438], [2.144, 8.326, 5.274], [4.903, 0.179, 4.739], [7.586, 0.515, 9.668], [5.603, 3.203, 5.235], [8.164, 1.381, 6.669], [5.031, 5.736, 0.102]], "O": [[1.248, 1.059, 3.862], [9.234, 0.891, 8.493], [0.295, 2.472, 7.357], [2.351, 2.157, 9.649], [5.749, 4.776, 9.178], [9.503, 6.07, 3.534], [4.481, 7.088, 9.022], [2.321, 6.474, 4.537], [8.587, 4.457, 8.917], [6.182, 9.323, 4.375], [7.764, 9.972, 6.611], [3.251, 4.768, 8.087], [7.512, 7.068, 9.535], [9.362, 8.767, 4.111], [5.828, 2.684, 2.871], [0.573, 3.873, 9.77], [9.776, 0.593, 5.733], [0.465, 8.94, 1.079], [4.862, 2.982, 0.098], [0.714, 4.045, 2.92], [3.637, 4.599, 3.244], [7.778, 3.358, 6.287], [3.718, 0.105, 0.443], [4.009, 2.096, 4.715], [4.782, 0.048, 2.76], [4.774, 7.116, 3.913], [5.522, 7.633, 0.779], [0.856, 0.957, 0.94], [7.245, 1.713, 0.658], [6.661, 9.564, 8.967], [7.125, 2.054, 8.417], [4.996, 10.247, 6.801], [9.152, 6.952, 6.239], [2.672, 0.723, 7.01], [3.5, 9.553, 8.773], [0.907, 6.489, 2.019], [3.164, 2.144, 1.899], [9.195, 0.883, 2.296], [6.248, 10.201, 0.657], [3.152, 5.25, 10.63], [6.835, 4.535, 4.141], [4.669, 1.214, 8.714], [7.379, 7.025, 4.291], [1.209, 8.836, 3.408], [9.617, 5.069, 1.175], [5.344, 3.544, 7.217], [7.143, 5.546, 7.114], [5.867, 7.686, 6.413], [0.782, 9.514, 6.135], [6.474, 1.372, 5.431], [3.357, 9.676, 4.819], [9.513, 2.528, 0.093], [10.038, 4.233, 5.498], [9.697, 8.444, 8.116], [0.822, 5.171, 7.357], [3.116, 7.564, 6.96], [1.667, 3.113, 5.487], [10.353, 6.264, 9.639], [8.925, 9.76, 10.452], [8.279, 3.335, 2.405], [0.846, 10.586, 9.208], [8.267, 7.854, 1.849], [6.28, 5.015, 1.516], [2.944, 8.087, 1.562], [4.534, 5.177, 5.531], [1.81, 7.639, 9.281]], "Si": [[3.762, 5.842, 4.246], [1.421, 7.989, 2.026], [3.89, 0.126, 7.867], [6.794, 3.975, 2.597], [8.645, 2.117, 1.415], [10.567, 5.314, 2.414], [8.662, 7.527, 3.347], [0.571, 3.882, 6.451], [5.999, 7.802, 4.752], [3.212, 8.007, 8.521]], "Zr": [[0.2, 10.655, 2.492]]}}, "run_times": ["melt and quench on the learned potential PET-MAD-S 1.6 (with VASP's single points, to correct its pressure), 6 runs (97 to 103 atoms): 6,548 to 10,581 s each on 4 vCPUs (AMD EPYC).", "r²SCAN+rVV10 relaxation in VASP, 6 runs (97 to 103 atoms): 304 to 579 s each on 16 vCPUs (AMD EPYC, Intel Xeon).", "r²SCAN response to a field in VASP, 4 runs (97 to 102 atoms): 880 to 1,680 s each on 16 vCPUs (AMD EPYC, Intel Xeon).", "r²SCAN+rVV10 force constants in VASP, 4 runs (97 to 102 atoms): 529 to 699 s each on 16 vCPUs (AMD EPYC).", "r²SCAN+rVV10 elastic constants in VASP, 6 runs (97 to 103 atoms): 734 to 1,731 s each on 16 vCPUs (AMD EPYC, Intel Xeon).", "HSE06 levels in VASP, 4 runs (97 to 102 atoms): 211 to 293 s each on 16 vCPUs (AMD EPYC).", "r²SCAN optical spectrum in VASP, 4 runs (97 to 102 atoms): 480 to 730 s each on 16 vCPUs (AMD EPYC, Intel Xeon)."]}